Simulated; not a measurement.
{"formula": "Pr4Si3S12", "space_group": "R3c", "property": "effective masses", "method": {"name": "r²SCAN without spin–orbit coupling or phonons, as the bare bands' conductivity masses, averaged over each edge's carriers at 300 K", "program": "Our DFT code and BoltzTraP2 26.3.1", "known_error": "We have no test with 4f electrons in the core, and in our tests against HSE06 with spin–orbit coupling, r²SCAN's mean masses were 8% off for the electrons of 12 semiconductors and 13% off for the holes of nine, which were mostly too light."}, "notes": ["A carrier's mass is the harmonic mean over directions.", "The distance to the next band is the least at one k-point, among the states within 0.1 eV of the edge.", "Real 4f levels, which are left out, can lie within the gap, and then take the place of a band edge.", "The remaining notes are on the crystal's structure and ground state.", "A real form can lie above another if it is made at high pressure or temperature. DFT can also misrank two forms, as r²SCAN puts rutile above anatase, and hcp Co above bcc.", "Pr is calculated as trivalent, with its 4f electrons held in the core, so their moment and levels are left out. Its PAW file is pslibrary's, regenerated with an added f projector that was set by agreement with VASP.", "The gap in r²SCAN is usually too narrow, but the 4f levels that are left out, above all Pr's and Tb's, can really lie inside a wide gap, and make the real one narrower still."], "structure": {"cell": {"a": 19.301, "c": 8.021}, "sites": [["Pr", "6a", 0, 0, 0], ["Pr", "18b", 0.0034, 0.232, 0.2079], ["Si", "18b", 0.1476, 0.4673, 0.3237], ["S", "18b", 0.0002, 0.2674, 0.8486], ["S", "18b", 0.0832, 0.2015, 0.5077], ["S", "18b", 0.1257, 0.0602, 0.7498], ["S", "18b", 0.1537, 0.3813, 0.1702]], "relaxed_in": "r²SCAN", "starting_structure": "a calculated one from the Materials Project"}, "values": {"electron_mass_mₑ": 1.8, "electron_masses_by_direction_mₑ": {"in the ab plane": 14, "along c": 0.67}, "electron_density_of_states_mass_mₑ": 2.9, "effective_density_of_conduction_states_at_300_K_per_cm3": 1.3e+20, "conduction_bottom_at": "Γ", "distance_to_the_next_conduction_band_eV": 0.34, "hole_mass_mₑ": 2.7, "hole_masses_by_direction_mₑ": {"in the ab plane": 3.0, "along c": 2.3}, "hole_density_of_states_mass_mₑ": 3.0, "effective_density_of_valence_states_at_300_K_per_cm3": 1.3e+20, "valence_top_at": "Γ", "distance_to_the_next_valence_band_eV": 0.01}, "ground_state": {"method": "r²SCAN", "program": "our DFT code", "energy_above_hull_meV_per_atom": 14, "magnetic_order_without_4f_moments": "none"}, "notes_on_the_results": {"notes": ["The remaining notes are on the crystal's structure and ground state.", "The crystal lies 14 meV per atom above another structure of this formula, one built by analogy with a form of Gd₄Si₃S₁₂, in space group P2_1/c."]}, "run_times": {"this_property": ["Our DFT code, r²SCAN single point with band energies, 5 runs (38 atoms, 3×3×3 k-mesh): from 24 s (bands at 14 k-points) to 3.6 min (bands at 320 k-points) on 16 vCPUs (AMD EPYC), summing to 12 min.", "BoltzTraP2, band interpolation and Boltzmann transport (38 atoms, 9 bands, 259 irreducible k-points): 4 s on 4 vCPUs (AMD EPYC).", "Together these used 3.1 vCPU-hours."]}}